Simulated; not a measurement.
{"formula": "Mn2RhPt5", "space_group": "Pbam", "property": "relaxed structure and formation energy", "method": {"name": "r²SCAN", "program": "our DFT code", "known_error": "On magnetic metals in our tests, it missed measured formation enthalpies by 0.08 eV per atom and volumes by 2% on average. Its competing phases and elements may have used any of our builds. Put on one zero, their energies agreed within 0.13 meV per atom in nine of ten, but about one magnetic run in fifty ended in another state."}, "notes": ["A learned potential took the relaxation's first steps, and DFT finished it. No distortion of lower symmetry was looked for, except any that an order of spins or orbitals brings, so the crystal may be unstable against one.", "The values with spin–orbit coupling rest on a further run, with no atom moved and the spins started along c. All the others leave it out. In our tests on six compounds, our DFT code and VASP differed by 0.01 eV per atom on average in the coupling's effect on the formation energy.", "The hull is built from a list of measured and predicted phases of these elements, in the same method. Most of those were relaxed by a learned potential and then loosely by DFT, which in a few left the potential's cell as it was.", "In our tests the cohesive energies of 22 transition metals missed by 0.4 eV per atom on average, and a compound carries its elements' errors in proportion.", "The states at the Fermi level are averaged over about 0.1 eV.", "A label such as Pt1 counts that element's sites, in the structure's order.", "The formation energy is relative to antiferromagnetic δ-Mn (lower in r²SCAN than its usual form), fcc Rh and fcc Pt.", "Our list of phases has no other structure of this formula, so none was compared.", "A non-collinear magnetic order, of which none was calculated, may be lower.", "r²SCAN can give a metal moments that are too large, or that the real one lacks, and can choose the wrong order."], "caution": "Some of these results are doubtful; see the notes after them.", "values": {"formation_energy_eV_per_atom": -0.472, "energy_above_hull_meV_per_atom": 10, "cohesive_energy_eV_per_atom": 5.51, "band_gap_eV": 0.0, "states_at_fermi_level_per_eV_per_atom": 0.71, "unenhanced_sommerfeld_coefficient_mJ_per_K2_per_mol_of_atoms": 1.67, "density_g_per_cm3": 16.74, "volume_Å3_per_atom": 14.74, "magnetic_order": "ferromagnetic", "kind_of_order_is_decided_in_this_method": false, "net_moment_μB_per_formula_unit": 8.72, "formation_energy_with_spin_orbit_eV_per_atom": -0.456, "band_gap_with_spin_orbit_eV": 0.0, "states_at_fermi_level_with_spin_orbit_per_eV_per_atom": 0.71, "dimensions_of_bonding": 3, "is_polar": false, "nearest_neighbours_Å": {"Mn–Pt": 2.72, "Pt–Pt": 2.74, "Rh–Pt": 2.74}, "neighbours": {"Mn": "10 Pt at 2.72 to 2.78 Å and 2 Rh at 2.74 Å [cuboctahedron]", "Rh": "8 Pt (6 at 2.74 and 2 at 2.75 Å) and 4 Mn at 2.74 Å [cuboctahedron]", "Pt1": "6 Pt (4 at 2.74 and 2 at 2.77 Å), 2 Rh at 2.75 Å and 4 Mn at 2.75 Å [cuboctahedron]", "Pt2": "4 Mn at 2.72 to 2.78 Å, 2 Rh at 2.74 Å and 6 Pt (2 at 2.74, 2 at 2.75 and 2 at 2.78 Å) [cuboctahedron]", "Pt3": "1 Rh at 2.74 Å, 4 Mn (2 at 2.74 and 2 at 2.77 Å) and 7 Pt (4 at 2.75, 1 at 2.77 and 2 at 2.78 Å) [cuboctahedron]"}, "shortest_distances_of_other_pairs_Å": {"Mn–Mn": 3.87, "Rh–Rh": 3.89}, "lowest_mixture_of_other_formulas": [{"formula": "MnPt3", "space_group": "Pm-3m", "share_of_atoms": 0.625, "formation_energy_eV_per_atom": -0.515, "structure_is_from": "the Materials Project"}, {"formula": "Mn3Pt5", "space_group": "Cmmm", "share_of_atoms": 0.25, "formation_energy_eV_per_atom": -0.642, "structure_is_by_analogy": true}, {"formula": "Rh", "share_of_atoms": 0.125}], "energy_above_that_mixture_meV_per_atom": 10}, "structure": {"cell": {"a": 5.506, "b": 11.014, "c": 3.888}, "sites": [["Mn", "4g", 0.2484, 0.1246, 0], ["Rh", "2b", 0, 0, 0.5], ["Pt", "2d", 0, 0.5, 0.5], ["Pt", "4g", 0.2485, 0.8771, 0], ["Pt", "4h", 0, 0.7516, 0.5]], "relaxed_in": "r²SCAN", "before_relaxation": {"source": "a calculated one from the Alexandria database", "space_group": "Pbam", "cell": {"a": 5.557, "b": 11.124, "c": 3.87}, "sites": [["Mn", "4g", 0.2471, 0.1241, 0], ["Rh", "2b", 0, 0, 0.5], ["Pt", "2d", 0, 0.5, 0.5], ["Pt", "4g", 0.2493, 0.8769, 0], ["Pt", "4h", 0.0013, 0.7513, 0.5]]}}, "notes_on_the_results": {"notes": ["The magnetic order is undecided, since the lowest states are too close to rank with confidence."]}, "run_times": {"relaxation_and_ground_state": ["The learned potential PET-OMat, first guess at the structure, which DFT may not use (16 atoms): 9 s on 4 vCPUs (AMD EPYC).", "Our DFT code, r²SCAN single point (16 atoms, 40 k-points, spin-polarised): 22 s on 4 vCPUs (Intel Xeon).", "Our DFT code, r²SCAN single point, 22 runs (spin-polarised): from 10 s (16 atoms, 168 k-points, light settings) to 4.2 min (32 atoms, 216 k-points) on 16 vCPUs, summing to 15 min.", "Our DFT code, r²SCAN relaxation, 4 runs (spin-polarised): from 20 s (16 atoms, 180 k-points, 4 steps) to 3.0 min (32 atoms, 80 k-points, 4 steps) on 16 vCPUs, summing to 6.5 min.", "Our DFT code, r²SCAN single point with band energies (16 atoms, 432 k-points, bands at 183 k-points, spin-polarised): 43 s on 16 vCPUs (AMD EPYC).", "Our DFT code, r²SCAN single point with density of states (16 atoms, 108 k-points, 864-point k-mesh for the density of states, spin-polarised): 24 s on 16 vCPUs (AMD EPYC).", "Our DFT code, r²SCAN+SOC single point with density of states (16 atoms, 108 k-points, 864-point k-mesh for the density of states): 84 s on 16 vCPUs (AMD EPYC).", "Together these used 6.5 vCPU-hours."]}}